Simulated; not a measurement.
{"formula": "Fe6O7F5", "space_group": "P1", "property": "effective masses", "method": {"name": "r²SCAN+U without spin–orbit coupling or phonons, as the bare bands' conductivity masses, averaged over each edge's carriers at 300 K", "program": "The DFT code and BoltzTraP2 26.3.1"}, "notes": ["A carrier's mass is the harmonic mean over directions.", "The distance to the next band is the least at one k-point, among the states within 0.1 eV of the edge.", "A density-of-states mass is that of one band with both spins which would hold as many carriers.", "The moments are held in their order, which a real crystal may have lost at 300 K. Another order, even of nearly the same energy, can halve or double a heavy mass.", "These masses can depend strongly on the U, and with the same U two codes differed by a quarter in one of our tests. Real carriers in such a crystal may hop as small polarons, which are left out.", "Coordinates of k are in the reciprocal axes of the conventional cell.", "The remaining notes are on the crystal's structure and ground state.", "In our tests on oxides, the gap in r²SCAN with a U missed measured ones by 0.5 eV on average, and was about as often too wide as too narrow.", "r²SCAN+U can choose the wrong magnetic order, or give one to a crystal that really has none."], "caution": "Some of these results are doubtful; see the notes after them.", "structure": {"cell": {"a": 4.58, "b": 5.578, "c": 7.596, "alpha": 86.05, "beta": 89.82, "gamma": 88.02}, "sites": [["Fe", "1a", 0, 0, 0], ["Fe", "1a", -0.0089, 0.6931, 0.3657], ["Fe", "1a", 0.0198, 0.3467, 0.6981], ["Fe", "1a", 0.5139, 0.8443, 0.6815], ["Fe", "1a", 0.547, 0.1663, 0.3393], ["Fe", "1a", 0.5839, 0.5194, 0.0295], ["O", "1a", 0.2377, 0.0433, 0.7796], ["O", "1a", 0.3405, 0.8856, 0.4622], ["O", "1a", 0.7093, 0.8068, 0.9058], ["O", "1a", 0.7305, 0.4726, 0.2611], ["O", "1a", 0.8249, 0.3031, 0.9154], ["O", "1a", 0.8358, 0.975, 0.2411], ["O", "1a", 0.8145, 0.649, 0.5968], ["F", "1a", 0.2272, 0.7048, 0.1179], ["F", "1a", 0.2319, 0.3849, 0.4601], ["F", "1a", 0.3235, 0.2188, 0.1171], ["F", "1a", 0.3211, 0.5422, 0.7944], ["F", "1a", 0.737, 0.1508, 0.579]], "relaxed_in": "r²SCAN+U (U = 2.5 eV on Fe)", "starting_structure": "a calculated one from the Materials Project"}, "values": {"electron_mass_mₑ": 1.8, "electron_masses_by_direction_mₑ": {"at 18° from [1−10]": 1.1, "at 10° from the normal to the ab plane": 1.6, "at 7° from [110]": 5.9}, "electron_density_of_states_mass_mₑ": 1.9, "effective_density_of_conduction_states_at_300_K_per_cm3": 6.5e+19, "conduction_bottom_at": "near k = (0.17, 0.2, −0.29)", "distance_to_the_next_conduction_band_of_its_spin_eV": 1.67, "distance_to_the_conduction_bottom_of_the_other_spin_eV": 1.35, "hole_mass_mₑ": 4.0, "hole_masses_by_direction_mₑ": {"at 7° from [10−1]": 1.8, "at 19° from [1−10]": 7.3, "at 18° from [110]": 17}, "hole_density_of_states_mass_mₑ": 4.9, "effective_density_of_valence_states_at_300_K_per_cm3": 2.7e+20, "valence_top_at": "zone-boundary point k = (0.5, 0, 0)", "distance_to_the_next_valence_band_of_its_spin_eV": 0.08, "distance_to_the_valence_top_of_the_other_spin_eV": 0.1}, "ground_state": {"method": "r²SCAN+U", "program": "dft", "energy_above_hull_meV_per_atom": 68, "magnetic_order": "ferrimagnetic"}, "notes_on_the_results": {"notes": ["The gap of these bands, 0.64 eV, is well under HSE06's, 1.68, but HSE06 can overstate the gaps of such compounds, so either may be the nearer.", "The remaining notes are on the crystal's structure and ground state.", "Another structure of this formula, one from the Materials Project in space group Pm, lies 21 meV per atom below the crystal."], "on_the_method": {"known_error": "We have no test on magnets or on bands as narrow as its holes', whose masses depend strongly on the functional and the U, and whose real carriers often hop as small polarons."}}, "run_times": {"this_property": ["r²SCAN+U single point with band energies, 6 runs (18 atoms, 192 k-points, spin-polarised): from 57 s (bands at 2 k-points) to 2.6 min (bands at 291 k-points) on 16 vCPUs (Intel Xeon), summing to 12 min.", "BoltzTraP2, band interpolation and Boltzmann transport (18 atoms, 8 bands, 662 irreducible k-points): 13 s on 4 vCPUs (AMD EPYC).", "Together these used 3.1 vCPU-hours."]}}